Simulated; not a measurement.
{"step": "Al(CH3)2Cl* → Al(CH3)2* + Cl*", "covered_by": "CO*, 12 in the cell, or 11.2 a nm²", "face": "RuAl(100)", "about": "Part of a network of reactions for the thermal atomic layer deposition of RuAl on itself. The slab was cut from the crystal at rev-vdW-DF2's lattice (a = 2.993 Å), and is 8.8 Å thick, with its lowest 57% of atoms held and Al outermost. In rev-vdW-DF2 it had the lowest surface energy of 8 endings of 5 low-index faces that aren't polar, each in its smallest cell, at chemical potentials midway between those of the film's equilibria with its two neighbouring solids. In rev-vdW-DF2's tests of this slab with Cl, CO and an adatom, a finer k-mesh than the energies' moved an energy of adsorption by up to 0.02 eV (0.9%), a wider cell (where the site was the same) by 0.02 eV (0.9%), and more held layers by 0.02 eV (1.2%), where the percentages are of those energies' mean size.", "method": "Plane-wave PAW DFT in our DFT code. rev-vdW-DF2 made the structures and vibrations, from starts that learned potentials proposed, and r²SCAN+rVV10, optB88-vdW and RPBE are single points on those structures. optB88-vdW is close kin to rev-vdW-DF2, so their agreement shows little. RPBE has no dispersion, so it binds large fragments too weakly, to the slab and to each other. A star marks what is adsorbed. Energies are electronic, with no zero-point energy unless they say so. PET-MAD ran with D3 dispersion. The slab is Al48Ru36, with its lowest 48 atoms held, in a cell of 1.07 nm² by 30 Å, with a dipole correction. Its k-mesh is 2×2 shifted for structures and 3×3 for energies, which are extrapolated from a Gaussian smearing of 0.2 eV. Each energy had a search for lower electronic states. rev-vdW-DF2's also tested for a magnet, and the other methods have spin only where it found one. In a bond or a structure the slab's atoms are marked (s) and the layer's (l), and z is from the slab's highest atom under the layer alone. Atoms count as bonded within 1.22 times the sum of their covalent radii plus 0.1 Å, and hollows of different stacking aren't told apart. Wavenumbers are with the slab held still, so by the reduced mass the stretch of a bond to one of its atoms is too low, by up to about half where that atom is much the lighter. The layer is held still too, so the stretch of a heavy atom's bond to one of its light atoms can be several times too low. The layer's copies are spectators, and whatever the equation names is added to them. Every structure has that same count, which stay whole on the slab but are arranged anew, and its energy is taken against the layer alone, as its own search arranged it, which needn't be the lowest way. What is added can squeeze the spectators into the rest of a small cell, which can cost more than on a wide face at this coverage. Only a metal atom that is added, bare or in a complex, may bond to spectators, and not if one of its ligands is their like. Any other bond to one counts as another species, and so as another step. Whether such a layer would form, or last at a process's temperature, isn't tested here. Each reactant and product is at its lowest found, in a cell of its own with the whole layer. But Al(CH3)2Cl* was sought by landing the free molecule, so a lower form may lie behind a barrier. A path may pass through such a form, and the values still count from the given one.", "the_layer_alone_in_rev-vdW-DF2": {"copies_by_their_bonds": {"C to 1 Al": 12}}, "search": "The learned potential PET-MAD began 36 scans and 80 guesses with the bonds half made, tried tops in 96 further arrangements of the spectators, and refined the lowest.", "known_errors": ["Against 15 barriers of small molecules on Ru, Rh, Ir and NiAl, derived from measurements (three are those of functionals that match molecular beams, one of them RPBE), the mean absolute error was 0.41 eV (46% of the mean size) in rev-vdW-DF2, 0.50 (55%) in r²SCAN+rVV10, 0.35 (39%) in optB88-vdW and 0.16 (18%) in RPBE. On average rev-vdW-DF2 put the 7 from the gas 0.56 eV (77%) too low, the 5 splittings on the surface 0.29 eV (31%) too low and the 3 recombinations 0.28 eV (22%) too high. In rev-vdW-DF2, 29 differences between them of over 0.2 eV (0.87 on average) were 58% off, and 86% had the right sign. So rev-vdW-DF2 missed our pass mark (0.2 eV and 25%, with differences under 50% off and 85% right in sign). RPBE met it. Trends between faces are barely tested. No measured case had a halogen, a precursor or a large ligand, or was on Mo or a silicide.", "In all 26 whole reactions that were checked against tabulated enthalpies (of metal halides, carbonyls and RuO₄), all four methods put the way from the gaseous precursor to the film too far uphill, by a mean 1.6 to 1.9 eV a molecule (47% to 57% of the mean size). Their spread doesn't show this error, and how it's shared among the steps is unknown.", "That check is of clean faces. Among spectators only two values were checked, water's binding among O on Ru and CO's barrier to burning among O on Rh (with 0.44 of a layer, against the measured 0.5), and the mean absolute error was 0.18 eV (20% of the mean size) in rev-vdW-DF2, 0.33 (37%) in r²SCAN+rVV10, 0.18 (21%) in optB88-vdW and 0.27 (30%) in RPBE. These are too few for a pass.", "A lower arrangement may exist. A fragment that is no step's reactant has seldom had such a start.", "Of 161 random states and tops on covered faces, a search twice as long from another seed found one lower by over 0.1 eV for 29 (18%), by 1.12 eV at most, and only a higher one for 25. It found one for 1 of the 2 that had none.", "In 14 random cases with no spin in the narrower cells, VASP's r²SCAN+rVV10 gave the saddles' heights over their two ends within 0.008 eV of this program's on average (1.0% of their mean size), and 0.04 eV at worst."], "outcome": "Its barrier is unknown, which doesn't show that the step is slow. At the top that was found, a spectator had reacted or been pushed off, or an atom of the slab had left its site. That may mean that the layer leaves it no room or reacts with it, or only that the search failed.", "notes": ["Al(CH3)2Cl* is bound differently on the clean face (Al to 4 Al and 1 Ru; C to 1 Al; Cl to 1 Al), so the two faces' values are of unlike states.", "Al(CH3)2* is bound differently on the clean face (Al to 4 Al and 1 Ru; C to 1 Al), so the two faces' values are of unlike states."], "doubts": ["Some of these results are doubtful; see the notes after them."], "notes_on_the_results": {"doubts": ["In rev-vdW-DF2 3 of 6 starts of Al(CH3)2* didn't stay as they were. The lowest of those bonded to a spectator, or changed or pushed off one, 2.16 eV below the given state, which may be short-lived."]}, "run_times": ["a search for a fragment's layers with the learned potential PET-MAD (132 atoms): 3,800 s on 16 vCPUs (AMD EPYC).", "anneals by molecular dynamics, and relaxations with a learned potential, and not DFT (108 atoms): 190 s on one shared H100.", "relaxations with a learned potential, and not DFT (108 atoms): 2 s on one shared H100.", "rev-vdW-DF2 relaxation of a slab in our DFT code, 4 runs (108 atoms): 61 to 133 s each on 16 vCPUs (AMD EPYC).", "rev-vdW-DF2 single point on a slab in our DFT code, with a search for lower electronic states, 4 runs (108 to 118 atoms): 46 to 320 s each on 16 vCPUs (AMD EPYC, Intel Xeon).", "a search for a fragment's poses with the learned potential PET-MAD (94 atoms): 673 s on 16 vCPUs (AMD EPYC).", "a search for a step's saddles with the learned potential PET-MAD, 2 runs (94 to 118 atoms): 1,490 to 4,720 s each on 16 vCPUs (AMD EPYC).", "a search for a fragment's poses among spectators with the learned potential PET-MAD (118 atoms): 1,653 s on 16 vCPUs (Intel Xeon).", "rev-vdW-DF2 search for a saddle and its ends in our DFT code, with the learned potential PET-MAD choosing the steps (118 atoms): 3,047 s on 16 vCPUs (AMD EPYC).", "r²SCAN+rVV10 single point on a slab in our DFT code, with a search for lower electronic states, 2 runs (108 to 118 atoms): 197 to 669 s each on 16 vCPUs (Intel Xeon).", "optB88-vdW single point on a slab in our DFT code, with a search for lower electronic states, 2 runs (108 to 118 atoms): 95 to 109 s each on 16 vCPUs (Intel Xeon).", "RPBE single point on a slab in our DFT code, with a search for lower electronic states, 2 runs (108 to 118 atoms): 40 to 45 s each on 16 vCPUs (AMD EPYC).", "rev-vdW-DF2 relaxation of a held top in our DFT code, with the learned potential PET-MAD choosing the steps (118 atoms): 258 s on 16 vCPUs (Intel Xeon).", "rev-vdW-DF2 force constants of an adsorbate by finite differences in our DFT code, 2 runs (118 atoms): 429 to 930 s each on 16 vCPUs (AMD EPYC, Intel Xeon)."]}